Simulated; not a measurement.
{"defect": "a vacancy of O", "passivant": "S", "place": "1.2 Å into the amorphous InGaZnO₄ from interface 2, amorphous InGaZnO₄ over amorphous SiO₂", "stack": "amorphous SiO₂ on amorphous InGaZnO₄", "series": ["the passivants of one O vacancy (at O92, a vacancy of O) in a stack of amorphous SiO₂ on amorphous InGaZnO₄, by the passivant"], "model": "The clean cell has 245 atoms and is 11.0 × 11.0 Å in the plane. It repeats 14 Å of amorphous InGaZnO₄ and 12 Å of amorphous SiO₂, with no vacuum. The periodic stack has 14 Å of amorphous InGaZnO₄ and 12 Å of amorphous SiO₂, with two abrupt interfaces and no hydrogen. Both glasses were melted and quenched together, with walls to keep their cations from mixing, on the learned potential NEP89, and then annealed on the learned potential PET-MAD, while a restraint kept the layers from polarising along the normal. This one was chosen from 8 that r²SCAN relaxed, by their energies, gaps, built-in fields and odd coordinations. r²SCAN aged it by keeping whichever of 644 local disturbances lowered it, and relaxed its atoms and its period at a fixed area. The disorder of so small a cell leaves a built-in field of about 0.6 V/nm in the amorphous SiO₂, in r²SCAN. It is one model of many possible local structures.", "method": "Plane-wave PAW DFT in our DFT code, with waves that fade out about a cutoff of 510 eV and end at 561, the one k-point (¼, ¼, ¼) and 0.01 eV of Gaussian smearing. The meta-GGA r²SCAN and the screened hybrid HSE06 each relaxed all the atoms, at a fixed lattice. The learned potential PET-MAD, which knows no charge, relaxed 46 starts of the bare defect and 48 with the passivant, and proposed their forms. Rough neutral single points, and then the relaxed states' orbitals, suggested which charges could be stable with the Fermi level between about -1.2 and 4.2 eV on HSE06's scale below. No charge past ±4 was tried, nor past ±2 in a cell that differs from the clean one only by an O atom or an added H. This case is an exception, as its search went on to +6. r²SCAN relaxed the likeliest forms, and any that were built by rule, with the charge +2, +1, 0, −1 or −2 when bare and +6, +2, +1 or 0 with the passivant. In each charge that the bare defect or the passivated one held, it also relaxed any new form among the lowest two that another learned potential found from those forms and 32 or more distortions. For the bare and the passivated defect that search had two rounds, whose starts and forms are counted together, repeats included. The second had more and other distortions, and handed up to twice as many forms to r²SCAN. There were also starts with the guest bonded to nearby O atoms, as nitrite, sulfite or selenite, and with any H of its own as a proton beside it. HSE06 relaxed the lowest of them, and further starts. Each charge's lowest state was then solved again with a free spin and a search for lower electronic states. A charge counts only if it stays at the defect, and its periodic images are removed by this study's own solution of Komsa and Pasquarello's model for layered dielectrics. The single points are only of the charges that HSE06 holds. So small a cell can't show a shallow level. A layer's band edges are calculated apart, in the same functional on a k-mesh, and lined up by the potential at its inner atoms. They are the bulk material's, and lack a thin layer's confinement, though a monolayer's are those of the lone sheet. A crystal's have r²SCAN's shift from spin–orbit coupling, which nothing else has, and a glass's lie in the tails of its bands. No energy has vibrations or temperature.", "known_errors": "Against 10 measured activation energies of H₂'s reaction with dangling bonds and of the H's loss, with zero-point terms, HSE06 was 0.35 eV off on average (16% of their size). That missed our marks, but beat predicting no change between like cases. The others' mean misses were: HISS 0.36 eV (17%), r²SCAN 0.39 eV (18%). At the Si and Ge of a channel, its barriers counted from H₂ in the gas were on average 0.33 eV too low (21%), and its energies to free an H atom 0.48 eV too high (18%). Some of the measured barriers count from H₂ dissolved in the oxide, which could move that first error by 0.1 eV (6%) either way. Those are all in Si, SiGe, SiC or SiO₂, and no other material's, passivant's or step's energy was checked. r²SCAN's anharmonic X–H stretches were on average 2.6% from 12 measured ones, some of them on free surfaces. That failed our check, as it did no better between like cases than predicting no change. Against 10 measured levels of dangling bonds at Si and SiC under SiO₂, HSE06 was 0.58 eV off on average (28% of the gap). That failed our check, as it did no better between like cases than predicting no change. On Si its +1/0 levels were on average 0.31 eV too low (28%), and its 0/−1 levels 0.13 eV too high (12%). On SiC those of a C adatom over a second-layer C, which may not be the measured centre, were 2.01 eV too high (62%). Against 46 measured levels of main-group defects in bulk crystals, placed in the middle of such stacks' channels, HSE06 gave a value for 43, and was 0.13 eV off on average (7% of the gap). That missed our marks, but beat predicting no change between like cases. Against 24 measured levels of transition metals placed likewise, HSE06 was 0.18 eV off on average (13% of the gap). That passed our check. Against 9 measured levels in insulators, which are less surely assigned, HSE06 gave a value for 7, and was 0.54 eV off on average (8% of the insulator's calculated gap), mostly too low. That missed our marks, but beat predicting no change between like cases. Against 36 measured valence offsets at insulators, HSE06 was 0.73 eV off on average (36% of their size), mostly too low. That missed our marks, but beat predicting no change between like cases. HSE06's isotropic hyperfine couplings were a median of 22% from 9 measured ones. That missed our marks, but beat predicting no change between like cases. This stack's HSE06 barrier for holes from amorphous InGaZnO₄ into amorphous SiO₂, as a mean over its interfaces, is 0.81 eV (51%) under one laboratory's measurement. A 4×4 k-mesh moved r²SCAN's formation energies of seven defects by up to 0.03 eV (about 1%) in a stack on Si that is 12 Å wide, and a Si vacancy's by 0.18 eV (about 5%) in one of 11 Å. The search for forms had one round unless the method says two, and it can miss a lower one, above all in a glass. After one round, a harder search put some charge over 0.1 eV lower in r²SCAN in 18 of 70 random defects, by 0.55 eV on average (19% of those formation energies) and up to 1.3. After two, a third round did so in 8 of 50 others, by 0.47 eV on average (23% of those formation energies) and up to 1.0. A state with fewer than two unpaired electrons had our DFT code's light search for lower electronic states, and its standard one lowered none of 180 such states. In 139 defects, VASP's r²SCAN levels on the same structures differed by 0.02 eV on average (0.8% of the first layer's HSE06 gap). In 73 cases drawn at random, a wider search from another seed found a passivated form over 0.1 eV lower in r²SCAN for 21, by up to 3.44 eV (74% of its binding energy). In 69 cases, VASP's r²SCAN binding energy on the same structures differed by 0.03 eV on average (0.5%).", "notes": ["In HSE06's charge +6 the passivant has left the vacancy's neighbours, and bonds only to O98, O106 and O88. The vacancy has itself moved or spread, so that charge's energies and levels include a rearrangement, which the bare defect's may lack. ", "Bare: In HSE06's charge +2 the stack has rebonded well beyond the defect, and an atom over 5 Å away has moved by over 1 Å. Its energy and levels include that rearrangement.", "Bare: In HSE06 the far atoms' potential fits the model of charge −1 and −2 poorly, so its correction is less sure.", "Bare: No vacancy was annealed. An ionic glass can close up around an ionised one, so charge +2 may reach lower forms, which would raise its levels. In two bulk cells of amorphous IGZO, anneals gained 0.5 to 0.9 eV, though much of that may have been the glass's own ageing.", "Bare: A level within about 1 eV of an edge of amorphous InGaZnO₄ may be that of a carrier which the glass traps by itself, beside the defect.", "Bare: At a level outside the gap of amorphous InGaZnO₄, one of the two charges would in time give its carrier to those bands. It stays at the defect here, since this thin cell's gap is wider or its own atoms hold it.", "With the passivant: In HSE06 these atoms have left their sites in the clean stack, by up to 2.0 Å: in charge +6, In29, Zn46, Zn58 and O88. The energies and levels of such a charge include that rearrangement.", "With the passivant: In HSE06's charge +6 the stack has rebonded well beyond the defect, and an atom over 5 Å away has moved by over 1 Å. Its energy and levels include that rearrangement.", "With the passivant: In HSE06 the far atoms' potential fits the model of charge +6 poorly, so its correction is less sure.", "With the passivant: A level within about 1 eV of an edge of amorphous InGaZnO₄ may be that of a carrier which the glass traps by itself, beside the defect.", "With the passivant: In charge +6 it lies 2.9 Å into the amorphous InGaZnO₄ from interface 2, amorphous InGaZnO₄ over amorphous SiO₂.", "Bare: In HSE06's charge +2 and −2 the atoms that have moved or rebonded reach nearly or right across the cell, so that form may need its own periodic images. "], "conventions": "Edges, levels and orbitals count from each functional's own valence edge of amorphous InGaZnO₄, where that layer comes nearest to the bare defect. A built-in field makes that edge vary with depth, which moves any energy that changes the charge. A binding energy is what it takes to remove the passivant, and a reaction energy is negative where passivation gives energy off. A solid element has its r²SCAN structure, a dense k-mesh, and no spin unless it's Cr, Mn, Fe, Co or Ni. An energy at an edge or at mid-gap has the Fermi level there in amorphous InGaZnO₄, and each defect in its lowest held charge. Atoms keep their numbers in the clean stack, added ones follow those, and z runs across the layers. Each near atom is at its periodic image nearest the defect, so a bond may cross the cell's edge. An IAO charge is an atom's charge in our DFT code's intrinsic atomic orbitals.", "band_edges_eV": {"HSE06": {"amorphous InGaZnO₄": {"valence": 0.0}, "amorphous SiO₂": {"valence": -1.16, "conduction": 6.31}}, "HISS": {"amorphous InGaZnO₄": {"valence": 0.0, "conduction": 3.55}, "amorphous SiO₂": {"valence": -1.32, "conduction": 7.22}}, "TASK": {"amorphous InGaZnO₄": {"valence": 0.0, "conduction": 2.47}, "amorphous SiO₂": {"valence": -1.38, "conduction": 7.11}}, "r²SCAN": {"amorphous InGaZnO₄": {"valence": 0.0, "conduction": 1.51}, "amorphous SiO₂": {"conduction": 5.19}}}, "binding_energy_eV": {"against a free S atom": {"with both in charge 0": {"HSE06": 4.72, "HISS": 4.75, "r²SCAN": 5.02}, "at the conduction edge": {"HSE06": 4.72, "HISS": 4.75, "r²SCAN": 5.02}}}, "effect on the gap of amorphous InGaZnO₄": {"bare, it has a deep level in the gap; with the passivant, it has a deep level in the gap, but in charge +6 the passivant has left the vacancy, though the search didn't reach charge +8, which may be lower": ["HSE06", "HISS", "TASK", "r²SCAN"]}, "lowest_held_charges_as_the_Fermi_level_rises_through_that_gap": {"bare": {"HSE06": ["+2", "0"], "HISS": ["+2", "0"], "r²SCAN": ["+2", "0"]}, "passivated": {"HSE06": ["+6", "0"], "HISS": ["+6", "0"], "TASK": ["+6", "0"], "r²SCAN": ["+6", "0"]}}, "charge_transition_levels_eV": {"bare": {"+2/+1, which are never the lowest together in HSE06": {"HSE06": 2.47, "HISS": 3.08, "TASK": 1.02}, "+2/0": {"HSE06": 2.13, "HISS": 2.69, "TASK": 1.02, "r²SCAN": 1.31}, "+1/0, which are never the lowest together in HSE06": {"HSE06": 1.78, "HISS": 2.29, "TASK": 1.01, "r²SCAN": 0.96}, "0/−1, which are never the lowest together in HSE06": {"HSE06": 3.51, "HISS": 4.28, "TASK": 2.33, "r²SCAN": 2.47}, "0/−2": {"HSE06": 3.05, "HISS": 3.76, "TASK": 2.05, "r²SCAN": 2.1}, "−1/−2, which are never the lowest together in HSE06": {"HSE06": 2.59, "HISS": 3.24, "TASK": 1.77, "r²SCAN": 1.74}}}, "agreement_of_the_functionals": {"spread_of_the_binding_energy_at_mid-gap": "1.56 eV, or 20% of HSE06's binding energy", "all_give_the_reaction_with_the_elements_one_sign": true}, "bare_at_mid-gap_in_HSE06": [{"charge": "+2", "net_spin_moment_mu_B": 0, "atoms": [{"atom": "In39", "bonds_angstrom": {"O117": 2.066, "O228": 2.154, "O180": 2.167, "O217": 2.171, "O90": 2.248}, "iao_charge": 1.3, "iao_charge_in_the_clean_stack": 1.26}, {"atom": "In23", "bonds_angstrom": {"O75": 1.967, "O98": 2.024, "O81": 2.209, "O204": 2.276, "O185": 2.305}, "iao_charge": 1.26, "iao_charge_in_the_clean_stack": 1.25}, {"atom": "In34", "bonds_angstrom": {"O210": 1.981, "O185": 2.158, "O199": 2.167, "O180": 2.21, "O103": 2.255}, "iao_charge": 1.33, "iao_charge_in_the_clean_stack": 1.3}, {"atom": "Ga8", "bonds_angstrom": {"O187": 1.796, "O87": 1.837, "O103": 1.874, "O211": 1.929}, "bond_angles_degrees": [82.8, 104.1, 111.2, 116.4, 116.8, 124.8], "iao_charge": 1.13, "iao_charge_in_the_clean_stack": 1.12}, {"atom": "O185", "bonds_angstrom": {"In34": 2.158, "In23": 2.305}, "bond_angles_degrees": [89.6, 122.5, 139.7], "iao_charge": -0.89, "iao_charge_in_the_clean_stack": -0.86}, {"atom": "Ga17", "bonds_angstrom": {"O108": 1.811, "O140": 1.823, "O189": 1.828, "O114": 1.871}, "bond_angles_degrees": [95.3, 99.4, 111.8, 113.5, 113.6, 119.9], "iao_charge": 1.07, "iao_charge_in_the_clean_stack": 1.08}, {"atom": "O181", "bonds_angstrom": {"Zn57": 1.91, "Ga2": 1.919, "Zn55": 1.943}, "bond_angles_degrees": [111.9, 115.5, 123.3], "iao_charge": -1.16, "iao_charge_in_the_clean_stack": -1.08}, {"atom": "Zn57", "bonds_angstrom": {"O181": 1.91, "O106": 1.931, "O201": 1.958}, "bond_angles_degrees": [91.5, 112.1, 143.5], "iao_charge": 1.49, "iao_charge_in_the_clean_stack": 1.49}], "distances_across_the_defect_angstrom": {"In39–In34": 3.72, "In23–In34": 4.19, "In39–In23": 5.05}, "new_bonds_angstrom": {"Ga8–O211": 1.93, "In23–O185": 2.31, "In23–O204": 2.28, "In39–O217": 2.17, "Zn51–O213": 2.26, "Zn55–O189": 2.17, "O90–Si152": 1.8}, "broken_bonds_angstrom": {"Ga8–O185": 2.68, "Ga17–O181": 3.0, "Zn57–O117": 2.35}, "largest_move_of_a_host_atom_angstrom": {"within 5 Å": 1.36, "beyond": 1.04}, "included_correction_for_periodic_images_eV": 0.21}], "passivated_in_HSE06": [{"charge": "+6", "net_spin_moment_mu_B": 0, "atoms": [{"atom": "S246", "bonds_angstrom": {"O98": 1.512, "O106": 1.534, "O88": 1.565}, "bond_angles_degrees": [101.3, 106.8, 107.4], "iao_charge": 1.65}, {"atom": "Ga3", "bonds_angstrom": {"O133": 1.801, "O102": 1.831, "O117": 1.831, "O119": 1.851}, "bond_angles_degrees": [101.5, 104.4, 107.0, 109.6, 115.5, 117.7], "iao_charge": 1.05, "iao_charge_in_the_clean_stack": 1.04}, {"atom": "O88", "bonds_angstrom": {"S246": 1.565, "In23": 2.274, "In39": 2.379}, "bond_angles_degrees": [107.5, 113.3, 138.8], "iao_charge": -0.8, "iao_charge_in_the_clean_stack": -0.95}, {"atom": "Ga6", "bonds_angstrom": {"O201": 1.9, "O198": 1.902, "O204": 1.932, "O115": 1.961, "O213": 2.081}, "iao_charge": 1.1, "iao_charge_in_the_clean_stack": 1.11}, {"atom": "O81", "bonds_angstrom": {"Si156": 1.592, "In23": 2.092}, "bond_angles_degrees": [150.2], "iao_charge": -0.91, "iao_charge_in_the_clean_stack": -0.86}, {"atom": "Ga7", "bonds_angstrom": {"O208": 1.809, "O214": 1.834, "O69": 1.859, "O189": 1.866}, "bond_angles_degrees": [98.8, 102.8, 106.2, 109.3, 118.1, 120.7], "iao_charge": 1.13, "iao_charge_in_the_clean_stack": 1.09}, {"atom": "O68", "bonds_angstrom": {"Zn60": 1.965, "In38": 2.148, "In40": 2.261, "In23": 2.391}, "bond_angles_degrees": [79.1, 93.4, 104.3, 119.7, 121.7, 140.8], "iao_charge": -0.95, "iao_charge_in_the_clean_stack": -0.93}, {"atom": "Ga9", "bonds_angstrom": {"O79": 1.811, "O188": 1.821, "O203": 1.842, "O202": 1.905}, "bond_angles_degrees": [93.1, 95.7, 102.9, 115.3, 119.8, 120.3], "iao_charge": 1.07, "iao_charge_in_the_clean_stack": 1.08}], "new_bonds_angstrom": {"Ga3–O119": 1.85, "Ga6–O213": 2.08, "Ga9–O202": 1.9, "Ga15–O75": 2.14, "In23–O68": 2.39, "In23–O88": 2.27, "In23–O204": 2.21, "In28–O212": 2.28, "In29–O211": 2.17, "In34–O239": 2.46, "In37–O130": 2.34, "In39–O88": 2.38, "In40–O192": 2.16, "Zn42–O124": 2.22, "Zn46–O73": 1.92, "Zn46–O78": 2.02, "Zn46–O221": 2.09, "Zn51–O103": 2.03, "Zn52–O179": 2.29, "Zn58–O70": 2.15, "Zn58–O188": 1.97, "Zn58–O231": 2.15, "Zn60–O224": 2.19, "O88–S246": 1.56, "O98–S246": 1.51, "O106–S246": 1.53}, "broken_bonds_angstrom": {"Ga3–O88": 3.93, "Ga6–O81": 2.89, "Ga7–O68": 3.42, "Ga9–O121": 3.05, "Ga12–O201": 2.41, "In23–O98": 2.65, "In25–O188": 2.71, "In25–O203": 3.14, "In27–O225": 3.37, "In28–O223": 2.91, "In29–O119": 4.3, "In29–O122": 3.23, "In30–O202": 3.23, "In33–O115": 2.84, "In34–O103": 2.96, "In35–O119": 3.12, "In38–O98": 2.91, "In40–O88": 4.5, "Zn45–O106": 3.14, "Zn46–O69": 3.14, "Zn46–O227": 4.44, "Zn46–O242": 2.63, "Zn50–O78": 3.13, "Zn51–O106": 3.7, "Zn58–O73": 3.51, "Zn58–O192": 3.84, "Zn59–O117": 3.01, "Zn60–O88": 3.8, "Zn60–O98": 3.26}, "largest_move_of_a_host_atom_angstrom": {"within 5 Å": 2.04, "beyond": 1.8}, "included_correction_for_periodic_images_eV": -0.4, "near_atoms_angstrom": {"S246": [0.03, 0.06, 1.38], "O88": [0.63, 0.62], "O98": [1.28, 0.85, 1.71], "O185": [0.96, 1.77, -1.42], "O180": [-1.76, -0.75, -1.69], "In39": [-1.0, -2.4, -0.6], "In34": [-0.23, 0.4, -2.72], "O106": [-0.52, -0.46, 2.72], "Zn51": [-2.2, 2.12, 0.65], "O187": [-0.43, 3.04, 0.86], "In23": [2.89, -1.09, 0.85], "O81": [3.19, 0.65, -0.27], "Ga8": [-0.24, 3.12, -0.95], "O117": [-2.1, -2.31, 1.08], "O199": [1.39, -1.03, -2.83], "O103": [-1.94, 2.39, -1.34], "Si156": [2.66, 1.75, -1.29], "O201": [-3.36, 0.79, 1.38], "O228": [0.42, -3.49, -1.62], "O68": [2.37, -1.05, 3.19], "Zn60": [0.83, -0.93, 4.4], "O198": [-4.49, -0.59, -0.86], "Ga3": [-1.89, -3.7, 2.25], "In38": [3.84, 0.52, 3.07], "Ga6": [-5.01, 0.72, 0.43], "O204": [4.9, -0.44, 1.52], "O213": [-4.57, 2.19, -0.98], "O102": [-2.97, 3.91], "O133": [-0.71, -4.99, 1.81], "In40": [2.98, -3.09, 3.93], "O115": [2.24, 1.44], "O119": [-3.54, -4.52, 2.15], "O189": [4.82, -0.3, 4.68], "O69": [2.99, -2.34, 5.85], "O214": [2.91, 0.77], "Ga7": [3.89, -0.76, 6.23], "O208": [5.07, -1.27, 7.5], "O203": [0.22, -4.09, 8.18], "O79": [-1.36, 4.26, 8.18], "Ga9": [0.12, 5.15, 8.72], "O188": [1.63, 4.22, 9.13], "O202": [-0.26, -5.47, 10.55]}}, {"charge": "0", "net_spin_moment_mu_B": 0, "atoms": [{"atom": "S246", "bonds_angstrom": {"In34": 2.472, "In39": 2.478, "Zn51": 2.565, "In23": 2.577}, "bond_angles_degrees": [86.9, 99.8, 108.2, 110.6, 120.9, 121.7], "iao_charge": -0.45}], "new_bonds_angstrom": {"In23–O204": 2.27, "In23–S246": 2.58, "In34–S246": 2.47, "In39–S246": 2.48, "Zn51–S246": 2.57}, "largest_move_of_a_host_atom_angstrom": {"within 5 Å": 0.33, "beyond": 0.25}, "included_correction_for_periodic_images_eV": 0.0}], "higher_forms_with_the_passivant": {"charge +6": {"r²SCAN": [{"eV_higher": 1.82, "net_spin_moment_mu_B": 0, "new_bonds_angstrom": {"Ga8–O210": 1.99, "Ga9–O202": 2.0, "In23–O68": 2.22, "In23–O88": 2.19, "In23–O204": 2.28, "In23–O227": 2.29, "In25–O127": 2.34, "In29–O211": 2.12, "In34–O120": 2.45, "In34–O239": 2.26, "In39–O217": 2.19, "In40–O224": 2.36, "Zn45–O140": 2.02, "Zn46–O73": 1.94, "Zn46–O221": 2.12, "Zn47–O231": 2.14, "Zn49–O61": 2.05, "Zn51–O213": 2.12, "Zn54–O108": 2.04, "Zn58–O70": 2.17, "Zn58–O83": 2.18, "Zn58–O188": 1.97, "Zn59–O218": 2.25, "O90–Si152": 1.92, "O98–S246": 1.55, "O106–S246": 1.58, "O187–S246": 1.5}, "broken_bonds_angstrom": {"Ga2–O100": 2.63, "Ga7–O68": 2.99, "Ga8–O187": 2.9, "Ga9–O221": 2.99, "Ga17–O181": 2.57, "In23–O81": 3.26, "In24–O108": 2.63, "In25–O188": 3.68, "In27–O225": 3.57, "In29–O119": 4.11, "In29–O122": 3.01, "In30–O202": 4.28, "In31–O140": 2.73, "In34–O103": 3.37, "In34–O185": 3.66, "In35–O187": 3.46, "In38–O98": 3.11, "Zn45–O106": 2.79, "Zn46–O227": 3.77, "Zn46–O242": 2.5, "Zn47–O187": 3.17, "Zn50–O114": 2.66, "Zn51–O106": 3.29, "Zn54–O61": 2.75, "Zn54–O224": 2.6, "Zn56–O105": 2.57, "Zn58–O73": 3.1, "Zn58–O192": 3.83, "Zn59–O90": 3.5, "Zn59–O117": 2.87, "Zn60–O98": 2.78}}]}}, "charges_tried_and_not_held_with_the_passivant": {"r²SCAN": {"+2": "a hole lay in the stack's own filled states, wholly or in part", "+1": "the charge or a change of bonds went elsewhere in the stack"}}, "run_times": ["r²SCAN relaxation in our DFT code, 54 runs (244 to 245 atoms): 71 to 2,598 s each on 16 vCPUs (AMD EPYC, Intel Xeon).", "search of the defect's forms with the learned potential PET-MAD, 4 runs (244 to 245 atoms): 170 to 306 s each on 16 vCPUs (AMD EPYC, Intel Xeon).", "r²SCAN single point with a search for lower states in our DFT code, 7 runs (244 to 245 atoms): 111 to 383 s each on 16 vCPUs (AMD EPYC, Intel Xeon).", "r²SCAN rough single points on the proposed forms in our DFT code, 8 runs (244 to 245 atoms): 21 to 239 s each on 16 vCPUs (AMD EPYC, AMD EPYC 9755, Intel Xeon 6975P-C).", "relaxations with a learned potential, and not DFT, 12 runs (244 to 245 atoms): 3 to 17 s each on one shared H100.", "HSE06 relaxation in our DFT code, 3 runs (244 to 245 atoms): 16 to 33 s each on one H200.", "HSE06 single point with a search for lower states in our DFT code, 6 runs (244 to 245 atoms): 34 to 49 s each on one H200.", "HSE06 relaxation in our DFT code, 6 runs (244 to 245 atoms): 328 to 1,197 s each on 16 vCPUs (AMD EPYC, Intel Xeon).", "HSE06 relaxation in our DFT code, 2 runs (244 to 245 atoms): 26 to 32 s each on one H100.", "HSE06 single point with a search for lower states in our DFT code (245 atoms): 1,003 s on 32 vCPUs (Intel Xeon).", "r²SCAN relaxation in our DFT code, 5 runs (245 atoms): 18 to 28 s each on one H100.", "r²SCAN single point with a search for lower states in our DFT code (245 atoms): 17 s on one H100.", "HSE06 single point with a search for lower states in our DFT code (245 atoms): 37 s on one H100.", "HISS single point with a search for lower states in our DFT code, 4 runs (244 to 245 atoms): 54 to 66 s each on one H200.", "HISS single point with a search for lower states in our DFT code, 3 runs (244 to 245 atoms): 54 to 67 s each on one H100.", "TASK single point with a search for lower states in our DFT code, 6 runs (244 to 245 atoms): 119 to 227 s each on 16 vCPUs (AMD EPYC).", "HISS single point with a search for lower states in our DFT code (245 atoms): 1,255 s on 32 vCPUs (AMD EPYC 9755).", "TASK single point with a search for lower states in our DFT code, 2 runs (245 atoms): 14 s each on one H100."]}